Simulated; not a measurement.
{"formula": "Sr2Ga5Ge", "space_group": "Cmcm", "property": "Bader charges", "method": {"name": "r²SCAN, with Bader's analysis of the density", "program": "our DFT code", "known_error": "In our tests on over 100 crystals, our DFT code's and VASP's mean charges of an element differed by 0.01 e in the median, and by about 0.3 e at most, in perchlorates, where our DFT code's match a calculation with all the electrons."}, "notes": ["A Bader charge is not an oxidation state: in a salt it's usually smaller, and in an alloy it also counts how the atoms share the space.", "Our own script averages the atoms' charges, and gives any maximum of the density on a bond between two like atoms of a non-metal or metalloid to those atoms.", "Electrons between the atoms, as in an electride, count as an atom's unless the density has a maximum there."], "structure": {"cell": {"a": 4.484, "b": 18.207, "c": 8.839}, "sites": [["Sr", "4a", 0, 0, 0], ["Sr", "4c", 0, 0.2042, 0.25], ["Ga", "4c", 0, 0.4287, 0.25], ["Ga", "8f", 0, 0.1791, 0.6097], ["Ga", "8f", 0, 0.3578, 0.5052], ["Ge", "4c", 0, 0.5687, 0.25]], "relaxed_in": "r²SCAN", "starting_structure": "a calculated one from the Alexandria database"}, "values": {"mean_charges_e": {"Sr": 1.36, "Ga": -0.33, "Ge": -1.07}, "mean_basin_volumes_Å3": {"Sr": 19.3, "Ga": 22.3, "Ge": 30.1}}, "ground_state": {"method": "r²SCAN", "program": "our DFT code", "energy_above_hull_meV_per_atom": 52, "magnetic_order": "none"}, "run_times": {"this_property": ["Our DFT code, r²SCAN single point with Bader charges (16 atoms, 270 k-points): 22 s on 16 vCPUs (AMD EPYC)."]}}